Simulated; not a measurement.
{"formula": "MnRhIr4", "space_group": "C2/m", "property": "relaxed structure and formation energy", "method": {"name": "r²SCAN", "program": "dft", "known_error": "On magnetic metals in our tests, it missed measured formation enthalpies by 0.08 eV per atom and volumes by 2% on average. Its competing phases and elements may have used any of our builds. Put on one zero, their energies agreed within 0.13 meV per atom in nine of ten, but about one magnetic run in fifty ended in another state."}, "notes": ["A learned potential took the relaxation's first steps, and DFT finished it. No distortion of lower symmetry was looked for, except any that an order of spins or orbitals brings, so the crystal may be unstable against one.", "The values with spin–orbit coupling rest on a further run, with no atom moved and the spins started along c. All the others leave it out.", "The hull is built from a list of measured and predicted phases of these elements, in the same method. Most of those were relaxed by a learned potential and then loosely by DFT, which in a few left the potential's cell as it was.", "In our tests the cohesive energies of 22 transition metals missed by 0.4 eV per atom on average, and a compound carries its elements' errors in proportion.", "The states at the Fermi level are averaged over about 0.1 eV.", "A label such as Ir1 counts that element's sites, in the structure's order.", "The formation energy is relative to antiferromagnetic δ-Mn (lower in r²SCAN than its usual form), fcc Rh and fcc Ir.", "Our list of phases has no other structure of this formula, so none was compared.", "r²SCAN can give a metal moments that are too large, or that the real one lacks, and can choose the wrong order."], "caution": "Some of these results are doubtful; see the notes after them.", "values": {"formation_energy_eV_per_atom": -0.154, "energy_above_hull_meV_per_atom": 24, "cohesive_energy_eV_per_atom": 6.35, "band_gap_eV": 0.0, "states_at_fermi_level_per_eV_per_atom": 0.87, "unenhanced_sommerfeld_coefficient_mJ_per_K2_per_mol_of_atoms": 2.06, "density_g_per_cm3": 18.37, "volume_Å3_per_atom": 13.96, "magnetic_order": "antiferromagnetic", "kind_of_order_is_decided_in_this_method": true, "net_moment_μB_per_formula_unit": 0.0, "formation_energy_with_spin_orbit_eV_per_atom": -0.163, "band_gap_with_spin_orbit_eV": 0.0, "states_at_fermi_level_with_spin_orbit_per_eV_per_atom": 0.89, "dimensions_of_bonding": 3, "is_polar": false, "nearest_neighbours_Å": {"Ir–Ir": 2.68, "Mn–Ir": 2.69, "Rh–Ir": 2.7}, "neighbours": {"Mn": "10 Ir (2 at 2.69, 4 at 2.70 and 4 at 2.71 Å) and 2 Rh at 2.71 Å [cuboctahedron]", "Rh": "10 Ir (6 at 2.70 and 4 at 2.71 Å) and 2 Mn at 2.71 Å [cuboctahedron]", "Ir1": "3 Mn (1 at 2.69 and 2 at 2.71 Å), 7 Ir (4 at 2.70 and 3 at 2.71 Å) and 2 Rh at 2.71 Å [cuboctahedron]", "Ir2": "7 Ir (1 at 2.68, 2 at 2.70 and 4 at 2.71 Å), 2 Mn at 2.70 Å and 3 Rh at 2.70 Å [cuboctahedron]"}, "lowest_mixture_of_other_formulas": [{"formula": "MnIr7", "space_group": "Fm-3m", "share_of_atoms": 0.556, "formation_energy_eV_per_atom": -0.144, "structure_is_from": "Alexandria"}, {"formula": "Rh2Ir", "space_group": "Immm", "share_of_atoms": 0.25, "formation_energy_eV_per_atom": -0.025, "structure_is_from": "Alexandria"}, {"formula": "MnIr", "space_group": "P4/mmm", "share_of_atoms": 0.194, "formation_energy_eV_per_atom": -0.471, "structure_is_by_analogy": true}], "energy_above_that_mixture_meV_per_atom": 24}, "structure": {"cell": {"a": 4.692, "b": 8.085, "c": 4.685, "beta": 109.5}, "sites": [["Mn", "2a", 0, 0, 0], ["Rh", "2d", 0, 0.5, 0.5], ["Ir", "4g", 0, 0.3326, 0], ["Ir", "4h", 0, 0.1659, 0.5]], "relaxed_in": "r²SCAN", "before_relaxation": {"source": "a calculated one from the Alexandria database", "space_group": "C2/m", "cell": {"a": 4.707, "b": 8.138, "c": 4.699, "beta": 109.38}, "sites": [["Mn", "2a", 0, 0, 0], ["Rh", "2d", 0, 0.5, 0.5], ["Ir", "4g", 0, 0.3315, 0], ["Ir", "4h", 0, 0.1658, 0.5]]}}, "notes_on_the_results": {"notes": ["A non-collinear magnetic order, of which none was calculated, is likely to be lower.", "In its magnetic order, a distortion shifts atoms by up to 0.02 Å, which is averaged out in the structure that is given."]}, "run_times": {"relaxation_and_ground_state": ["The learned potential PET-OMat, first guess at the structure, which DFT may not use (6 atoms): 10 s on 4 vCPUs (AMD EPYC).", "r²SCAN single point, 2 runs (6 atoms, spin-polarised): 23 s (5×5×5 k-mesh) and 79 s (576 k-points, light settings) on 4 vCPUs (AMD EPYC).", "r²SCAN relaxation, 4 runs (spin-polarised): from 19 s (6 atoms, 8×8×8 k-mesh, 6 steps) to 50 s (24 atoms, 120 k-points, 5 steps) on 16 vCPUs (AMD EPYC), summing to 2.2 min.", "r²SCAN single point (6 atoms, 576 k-points, spin-polarised, light settings): 21 s on 4 vCPUs (AMD EPYC).", "r²SCAN single point, 14 runs (spin-polarised): from 10 s (6 atoms, 648 k-points, light settings) to 66 s (24 atoms, 288 k-points) on 16 vCPUs (AMD EPYC), summing to 4.8 min.", "r²SCAN single point with band energies (24 atoms, 288 k-points, bands at 202 k-points, spin-polarised): 2.4 min on 16 vCPUs (AMD EPYC).", "r²SCAN single point with density of states (24 atoms, 60 k-points, 480-point k-mesh for the density of states, spin-polarised): 57 s on 16 vCPUs (AMD EPYC).", "r²SCAN+SOC single point with density of states (24 atoms, 60 k-points, 480-point k-mesh for the density of states): 3.3 min on 16 vCPUs (AMD EPYC).", "Together these used 3.8 vCPU-hours."]}}